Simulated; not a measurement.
{"formula": "SrMgCo2F8", "space_group": "P2/m", "property": "orbital make-up of the electronic states", "method": {"name": "r²SCAN+U (U = 2.3 eV on Co), with Löwdin's projections of the states", "program": "our DFT code", "known_error": "In our tests on eleven compounds of Cr to Ni, VASP's U, which acts on other orbitals than our DFT code's, gave the d states 1 to 9 points more of the valence edge, in one made the lowest empty state another band's, and moved the d states' centre up by up to 0.4 eV and the anion's p down by up to 0.6 in the five where those were compared, while another choice of orbitals often changes a share by 10 to 60% of itself."}, "notes": ["Our DFT code projects the states on free atoms' orbitals, made orthogonal by Löwdin's method, and our own script averages over energy, so counts and shares are approximate.", "A shell's centre is the mean energy of the middle 80% of its filled states, over all its element's atoms, and its marks are the means around their 10% and 90% points. Its count includes its share of the bonds, so a formally empty shell has one too.", "What a shell has below the lowest energy that is counted, as in the 2s bands of N, O and F, is left out, so its count can be short.", "Energies are from the valence-band top, and states are counted down to −12 eV. A shell may have gaps between its marks, so its centre is a mean and needn't be a level. Weight in a distant band can pull a mark far out, and the centre too.", "The U lowers the filled states of the shell that it acts on and raises the empty ones, so these figures depend on its size.", "The shares of the highest filled and the lowest empty state are means over any states that are degenerate with them. Those within 0.3 eV can differ, since a flatter band nearby can outweigh that state.", "The rest of the states lies in shells that aren't named, such as most elements' outer s, or in no orbital, as between the atoms. Most metals' empty p shells aren't projected on, so their neighbours' counts and shares take in part of that weight.", "The empty d shell of Sr is projected on for the shares, and not for the counts.", "The d shell of Sr is wide enough to take in part of the neighbours' states, so its weight in the filled states can be too high.", "The remaining notes are on the crystal's structure and ground state.", "In our tests on five chlorides and bromides, the gap in r²SCAN with a U was up to 1.5 eV too narrow. We have tested no fluoride, whose gap may be several eV too narrow.", "r²SCAN+U can choose the wrong magnetic order, or give one to a crystal that really has none."], "caution": "The crystal's structure or ground state is in some doubt; see the notes after the results.", "values": {"filled_shells": {"Co 3d": {"electrons_per_atom": 7.1, "centre_eV": -2.16, "lower_mark_eV": -5.0, "upper_mark_eV": -0.1}, "F 2p": {"electrons_per_atom": 5.8, "centre_eV": -3.58, "lower_mark_eV": -5.1, "upper_mark_eV": -2.0}}, "shares_within_0.3_eV_of_the_valence_band_top_percent": {"Co 3d": 87, "F 2p": 13}, "shares_within_0.3_eV_of_the_conduction_band_bottom_percent": {"Co 3d": 96, "F 2p": 3, "the rest": 1}, "shares_of_the_highest_filled_state_percent": {"Co 3d": 84, "F 2p": 16}, "shares_of_the_lowest_empty_state_percent": {"Co 3d": 96, "F 2p": 2, "Sr 4d": 1, "the rest": 1}}, "structure": {"cell": {"a": 4.799, "b": 6.686, "c": 4.887, "beta": 92.13}, "sites": [["Sr", "1a", 0, 0, 0], ["Mg", "1b", 0, 0.5, 0], ["Co", "2l", 0.5, 0.2657, 0.5], ["F", "2m", 0.3681, 0, 0.7], ["F", "2n", 0.3136, 0.5, 0.714], ["F", "4o", 0.1864, 0.2878, 0.2207]], "relaxed_in": "r²SCAN+U (U = 2.3 eV on Co)", "starting_structure": "a calculated one from the Alexandria database"}, "ground_state": {"method": "r²SCAN+U", "program": "our DFT code", "energy_above_hull_meV_per_atom": 79, "magnetic_order": "antiferromagnetic"}, "notes_on_the_results": {"notes": ["The remaining notes are on the crystal's structure and ground state.", "The electrons with a U may settle in several states, and this is the lowest that a search found in this cell."]}, "run_times": {"this_property": ["Our DFT code, r²SCAN+U single point with density of states, 2 runs (24 atoms, 80 k-points, 588-point k-mesh for the density of states, spin-polarised): 63 to 64 s each on 16 vCPUs (AMD EPYC).", "Of these, the runs added for the analysis of the shells (methods run: r²SCAN+U) used 17 vCPU-minutes.", "Of these, the runs added for the analysis of the band edges (methods run: r²SCAN+U) used 17 vCPU-minutes.", "A calculation may also rest on runs that weren't added for it."]}}